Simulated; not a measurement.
{"formula": "Y5BiSe4", "space_group": "C2/m", "property": "orbital make-up of the electronic states", "method": {"name": "r²SCAN+rVV10, with Löwdin's projections of the states", "program": "our DFT code", "known_error": "In our tests on 61 crystals, our DFT code and VASP agreed within 0.05 eV on a centre and 1 point on a share nine times in ten, but another choice of orbitals often changes a share by 10 to 60% of itself, and typically moves a centre by 0.1 eV, or by 0.3 for an early metal's d and 0.7 for a metal's p."}, "notes": ["Our DFT code projects the states on free atoms' orbitals, made orthogonal by Löwdin's method, and our own script averages over energy, so counts and shares are approximate.", "A shell's centre is the mean energy of the middle 80% of its filled states, over all its element's atoms, and its marks are the means around their 10% and 90% points. Its count includes its share of the bonds, so a formally empty shell has one too.", "Energies are from the Fermi level, and states are counted down to −17 eV. A shell may have gaps between its marks, so its centre is a mean and needn't be a level. Weight in a distant band can pull a mark far out, and the centre too.", "Densities of states are of both spins, and are converged to about 5%, except beside narrow peaks and in dips. Those at the Fermi level are averaged over about 0.1 eV, so beside a steep edge they take in its tail.", "The rest of the states lies in shells that aren't named, such as most elements' outer s, or in no orbital, as between the atoms. Most metals' empty p shells aren't projected on, so their neighbours' counts and shares take in part of that weight.", "The d shell of Y is wide enough to take in part of the neighbours' states, so its weight in the filled states and at the Fermi level can be too high.", "These states are calculated without spin–orbit coupling, which would split Bi 6p and Se 4p."], "values": {"filled_shells": {"Y 4d": {"electrons_per_atom": 2.2, "centre_eV": null, "lower_mark_eV": null, "upper_mark_eV": -0.3}, "Bi 6s": {"electrons_per_atom": 1.5, "centre_eV": -11.66, "lower_mark_eV": -11.8, "upper_mark_eV": -11.0}, "Bi 6p": {"electrons_per_atom": 3.9, "centre_eV": -2.95, "lower_mark_eV": -4.8, "upper_mark_eV": -1.9}, "Se 4p": {"electrons_per_atom": 4.6, "centre_eV": -5.26, "lower_mark_eV": -6.3, "upper_mark_eV": -4.2}}, "states_at_the_fermi_level_per_eV_per_atom": 0.48, "mean_states_per_eV_per_atom_in_ranges_from_the_fermi_level": {"−1.5 to 0 eV": 0.26, "−0.3 to 0 eV": 0.4, "0 to 0.3 eV": 0.52, "0 to 1.5 eV": 0.67}, "shares_at_the_fermi_level_percent": {"Y 4d": 83, "Se 4p": 6, "Bi 6p": 3, "the rest": 8}, "states_at_the_fermi_level_per_eV_per_atom_of_its_element": {"Y 4d": 0.8, "Bi 6s": 0.007, "Bi 6p": 0.14, "Se 4p": 0.072}}, "structure": {"cell": {"a": 13.683, "b": 4.151, "c": 10.118, "beta": 119.27}, "sites": [["Y", "2a", 0, 0, 0], ["Y", "4i", 0.2063, 0, 0.8145], ["Y", "4i", 0.3933, 0, 0.6108], ["Bi", "2c", 0, 0, 0.5], ["Se", "4i", 0.2041, 0, 0.2952], ["Se", "4i", 0.4044, 0, 0.103]], "relaxed_in": "r²SCAN+rVV10", "starting_structure": "a calculated one from the Alexandria database"}, "ground_state": {"method": "r²SCAN+rVV10", "program": "our DFT code", "energy_above_hull_meV_per_atom": 22, "magnetic_order": "none"}, "notes_on_the_results": {"notes": ["Part of Y 4d lies far down, among the s bands, which pull its lower mark down to −10.3 eV, and can pull its centre too, which comes out at −3.64 eV, so neither is given as a value.", "Within 1.5 eV of the Fermi level the density of states, per eV and atom and averaged over about 0.1 eV, is highest (0.92) at the upper end of that range. Within 1.5 eV of the Fermi level it is lowest (0.14) at the lower end of that range."]}, "run_times": {"this_property": ["Our DFT code, r²SCAN+rVV10 single point with density of states (10 atoms, 9×9×9 k-mesh, 17×17×17 k-mesh for the density of states): 2.3 min on 16 vCPUs (AMD EPYC)."]}}